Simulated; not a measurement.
{"formula": "AgGaCr2O8", "space_group": "P-3", "property": "infrared spectrum", "method": {"name": "r²SCAN, from the harmonic vibrations at Γ and the Born charges", "program": "dft", "known_error": "In our tests of r²SCAN on 200 measured infrared and Raman lines of 41 crystals, half of the frequencies were within 1.6% and nine in ten within 7%, soft ones worst, but no intensity was compared with a measurement."}, "notes": ["By symmetry, the optical modes are 5Ag + 5Eg, seen in Raman spectra alone; and 6Au + 6Eu, seen in infrared spectra alone.", "Only a few kinds of bond are examined in naming a mode's motion, so it may also stretch others.", "An imaginary frequency means that in r²SCAN the crystal would distort along that vibration.", "The lines are at their harmonic, transverse frequencies, and a negative one is imaginary. Stability away from Γ wasn't calculated. Intensities are areas, averaged over directions and for a mole of the formula as it's written. A relative one has the largest as 100, and is null where symmetry forbids the line. Brackets give the direction of the field that is absorbed. Only the main shares of the kinetic energy are given.", "The remaining notes are on the crystal's structure and ground state.", "The gap in r²SCAN is typically 20 to 30% too narrow, by our tests."], "values": {"infrared_active_lines": 12, "strongest_line_cm-1": null, "as_calculated_for_the_unstable_structure": {"strongest_line_cm-1": 879, "its_intensity_km_per_mol": 6395, "total_intensity_km_per_mol": 9669, "highest_polar_longitudinal_frequency_cm-1": 1041, "lines": [{"frequency_cm-1": -89, "symmetry": "Eg", "relative_intensity": null, "raman_active": true, "kinetic_energy": "O 92%", "motion": "turns CrO₄ groups"}, {"frequency_cm-1": 45, "symmetry": "Ag", "relative_intensity": null, "raman_active": true, "kinetic_energy": "O 98%", "motion": "turns CrO₄ groups"}, {"frequency_cm-1": 69, "symmetry": "Eu (⊥ c)", "relative_intensity": 0, "raman_active": false, "kinetic_energy": "Ag 67%"}, {"frequency_cm-1": 111, "symmetry": "Eu (⊥ c)", "relative_intensity": 6, "raman_active": false, "kinetic_energy": "O 90%", "motion": "turns CrO₄ groups"}, {"frequency_cm-1": 133, "symmetry": "Au (∥ c)", "relative_intensity": 0, "raman_active": false, "kinetic_energy": "Ag 69%, O 16%"}, {"frequency_cm-1": 140, "symmetry": "Au (∥ c)", "relative_intensity": 0, "raman_active": false, "kinetic_energy": "O 95%", "motion": "turns CrO₄ groups"}, {"frequency_cm-1": 165, "symmetry": "Eg", "relative_intensity": null, "raman_active": true, "kinetic_energy": "O 68%, Cr 32%", "motion": "shifts CrO₄ groups"}, {"frequency_cm-1": 211, "symmetry": "Ag", "relative_intensity": null, "raman_active": true, "kinetic_energy": "Cr 58%, O 42%", "motion": "shifts CrO₄ groups"}, {"frequency_cm-1": 222, "symmetry": "Eu (⊥ c)", "relative_intensity": 18, "raman_active": false, "kinetic_energy": "Ga 63%, O 33%"}, {"frequency_cm-1": 284, "symmetry": "Au (∥ c)", "relative_intensity": 4, "raman_active": false, "kinetic_energy": "Ga 74%"}, {"frequency_cm-1": 338, "symmetry": "Eu (⊥ c)", "relative_intensity": 1, "raman_active": false, "kinetic_energy": "O 97%", "motion": "bends CrO₄ groups"}, {"frequency_cm-1": 364, "symmetry": "Eg", "relative_intensity": null, "raman_active": true, "kinetic_energy": "O 100%", "motion": "bends CrO₄ groups"}, {"frequency_cm-1": 378, "symmetry": "Au (∥ c)", "relative_intensity": 3, "raman_active": false, "kinetic_energy": "O 80%", "motion": "bends CrO₄ groups"}, {"frequency_cm-1": 388, "symmetry": "Ag", "relative_intensity": null, "raman_active": true, "kinetic_energy": "O 90%", "motion": "bends CrO₄ groups"}, {"frequency_cm-1": 404, "symmetry": "Eg", "relative_intensity": null, "raman_active": true, "kinetic_energy": "O 76%, Cr 24%", "motion": "bends CrO₄ groups"}, {"frequency_cm-1": 426, "symmetry": "Eu (⊥ c)", "relative_intensity": 0, "raman_active": false, "kinetic_energy": "O 63%, Cr 31%", "motion": "bends CrO₄ groups"}, {"frequency_cm-1": 810, "symmetry": "Eg", "relative_intensity": null, "raman_active": true, "kinetic_energy": "O 65%, Cr 35%", "motion": "stretches Cr–O antisymmetrically"}, {"frequency_cm-1": 879, "symmetry": "Eu (⊥ c)", "relative_intensity": 100, "raman_active": false, "kinetic_energy": "O 70%, Cr 30%", "motion": "stretches Cr–O antisymmetrically"}, {"frequency_cm-1": 941, "symmetry": "Au (∥ c)", "relative_intensity": 10, "raman_active": false, "kinetic_energy": "O 94%", "motion": "stretches Cr–O"}, {"frequency_cm-1": 973, "symmetry": "Ag", "relative_intensity": null, "raman_active": true, "kinetic_energy": "O 100%", "motion": "stretches Cr–O symmetrically"}, {"frequency_cm-1": 1008, "symmetry": "Au (∥ c)", "relative_intensity": 8, "raman_active": false, "kinetic_energy": "O 75%, Cr 25%", "motion": "stretches Cr–O antisymmetrically"}, {"frequency_cm-1": 1030, "symmetry": "Ag", "relative_intensity": null, "raman_active": true, "kinetic_energy": "O 69%, Cr 31%", "motion": "stretches Cr–O antisymmetrically"}]}}, "structure": {"cell": {"a": 5.405, "c": 6.358}, "sites": [["Ag", "1a", 0, 0, 0], ["Ga", "1b", 0, 0, 0.5], ["Cr", "2d", "1/3", "2/3", 0.2324], ["O", "2d", "1/3", "2/3", 0.9832], ["O", "6g", 0.1434, 0.33, 0.3134]], "relaxed_in": "r²SCAN", "starting_structure": "a calculated one from the Alexandria database"}, "ground_state": {"method": "r²SCAN", "program": "dft", "energy_above_hull_meV_per_atom": 22, "magnetic_order": "none"}, "notes_on_the_results": {"notes": ["No line or strength counts as a value, since the structure is unstable.", "The Born charges, as means over directions and each element's atoms, are 1.43 for Ag, 5.01 for Ga, 3.37 for Cr and −1.65 for O. A line's dipole needn't follow from the mean Born charges, since their principal values run from 2.38 to 3.87 for Cr and from −4.15 to −0.34 for O."]}, "run_times": {"this_property": ["r²SCAN DFPT Γ-point phonons, permittivity and Born charges with their ground state (12 atoms, 5×5×5 k-mesh, further k-points of its own for the field's response): 15 s on 16 vCPUs (AMD EPYC)."]}}